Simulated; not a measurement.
{"defect": "a dangling bond on N, backed by two Si", "passivant": "F", "place": "2.6 Å into the amorphous Si₃N₄ from interface 2, the N face, (000-1), of Al₀.₂₅Ga₀.₇₅N under Si₃N₄", "stack": "Si₃N₄ on the polar faces of Al₀.₂₅Ga₀.₇₅N", "series": ["one dangling bond's passivants (at H176, a dangling bond on N, backed by two Si) in a stack of Si₃N₄ on the polar faces of Al₀.₂₅Ga₀.₇₅N, by the passivant", "F on the dangling bonds in a stack of Si₃N₄ on the polar faces of Al₀.₂₅Ga₀.₇₅N", "F, at the dangling bond that H176 leaves in a stack of Si₃N₄ on the polar faces of Al₀.₂₅Ga₀.₇₅N, and in stacks of the same bonding, by the channel's share of Al"], "model": "The clean cell has 292 atoms and is 11.5 × 11.5 Å in the plane. It repeats 12 Å of Al₀.₂₅Ga₀.₇₅N and 11 Å of amorphous Si₃N₄, with no vacuum. In the plane the Al₀.₂₅Ga₀.₇₅N has r²SCAN's lattice constant of GaN (a = 3.184 Å). About a quarter of each plane's cations are Al, at random, but its band edges are an ordered alloy's. The film is one small network of about 3.0 g/cm³, which stands in for the glass. 10% of its atoms are H, which its band edges and permittivity leave out. Interface 1 has ten Ga–N and three Al–N bonds to the film. Interface 2 has seven N–Si bonds to the film, with three threefold N atoms left unbonded to it. Both faces' bonding was chosen by counting electrons, to fill every bond and to offset the crystal's polarisation. In r²SCAN the highest filled level, which lies mostly on N in the film, is 0.5 eV over the channel's valence edge. The cell has one twofold N atom, five fourfold N atoms and one fivefold Si atom. The cell has the bonds of a model of Si₃N₄ on the polar faces of GaN. That is one of 48 networks that were annealed by switching bonds under a model of springs, with 21 H atoms on chosen sorts of site. The learned potential PET-MAD relaxed the lowest, and r²SCAN chose among eight for a low energy, a clean gap, a small field in the channel and a usual density. The cell was aged until 47 anneals and pushes with PET-MAD proposed nothing that r²SCAN put 0.01 eV lower. r²SCAN then relaxed its atoms and its period. A real interface has many local structures, and this is only one.", "method": "Plane-wave PAW DFT in our DFT code, with waves that fade out about a cutoff of 510 eV and end at 561, the one k-point (¼, ¼, ¼) and 0.01 eV of Gaussian smearing. The meta-GGA r²SCAN and the screened hybrid HSE06 each relaxed all the atoms, at a fixed lattice. The learned potential PET-MAD, which knows no charge, relaxed 11 starts of the bare defect and 40 with the passivant, and proposed their forms. Rough neutral single points, and then the relaxed states' orbitals, suggested which charges could be stable with the Fermi level between about 0.0 and 5.0 eV on HSE06's scale below. No charge past ±4 was tried, nor past ±2 in a cell that differs from the clean one only by an O atom or an added H. r²SCAN relaxed the likeliest forms, and any that were built by rule, with the charge +1, 0 or −1 when bare and +2, +1 or 0 with the passivant. In each charge that the passivated one held, it also relaxed any new form among the lowest two that another learned potential found from those forms and 32 or more distortions. For the passivated defect that search had two rounds, whose starts and forms are counted together, repeats included. The second had more and other distortions, and handed up to twice as many forms to r²SCAN. HSE06 relaxed the lowest of them, and further starts. Each charge's lowest state was then solved again with a free spin and a search for lower electronic states. A charge counts only if it stays at the defect, and its periodic images are removed by this study's own solution of Komsa and Pasquarello's model for layered dielectrics. The single points are only of the charges that HSE06 holds. So small a cell can't show a shallow level. A layer's band edges are calculated apart, in the same functional on a k-mesh, and lined up by the potential at its inner atoms. They are the bulk material's, and lack a thin layer's confinement, though a monolayer's are those of the lone sheet. A crystal's have r²SCAN's shift from spin–orbit coupling, which nothing else has, and a glass's lie in the tails of its bands. No energy has vibrations or temperature.", "known_errors": "Against 10 measured activation energies of H₂'s reaction with dangling bonds and of the H's loss, with zero-point terms, HSE06 was 0.35 eV off on average (16% of their size). That missed our marks, but beat predicting no change between like cases. The others' mean misses were: HISS 0.36 eV (17%), r²SCAN 0.39 eV (18%). At the Si and Ge of a channel, its barriers counted from H₂ in the gas were on average 0.33 eV too low (21%), and its energies to free an H atom 0.48 eV too high (18%). Some of the measured barriers count from H₂ dissolved in the oxide, which could move that first error by 0.1 eV (6%) either way. Those are all in Si, SiGe, SiC or SiO₂, and no other material's, passivant's or step's energy was checked. r²SCAN's anharmonic X–H stretches were on average 2.6% from 12 measured ones, some of them on free surfaces. That failed our check, as it did no better between like cases than predicting no change. Against 10 measured levels of dangling bonds at Si and SiC under SiO₂, HSE06 was 0.58 eV off on average (28% of the gap). That failed our check, as it did no better between like cases than predicting no change. On Si its +1/0 levels were on average 0.31 eV too low (28%), and its 0/−1 levels 0.13 eV too high (12%). On SiC those of a C adatom over a second-layer C, which may not be the measured centre, were 2.01 eV too high (62%). On the hollow site, which was tried afterwards, its +1/0 level was 0.43 eV too low (13%), and its 0/−1 level 0.92 eV too high (28%). Against 46 measured levels of main-group defects in bulk crystals, placed in the middle of such stacks' channels, HSE06 gave a value for 43, and was 0.13 eV off on average (7% of the gap). That missed our marks, but beat predicting no change between like cases. Against 24 measured levels of transition metals placed likewise, HSE06 was 0.18 eV off on average (13% of the gap). That passed our check. Against 9 measured levels in insulators, which are less surely assigned, HSE06 gave a value for 7, and was 0.54 eV off on average (8% of the insulator's calculated gap), mostly too low. That missed our marks, but beat predicting no change between like cases. Against 36 measured valence offsets at insulators, HSE06 was 0.73 eV off on average (36% of their size), mostly too low. That missed our marks, but beat predicting no change between like cases. HSE06's isotropic hyperfine couplings were a median of 22% from 9 measured ones. That missed our marks, but beat predicting no change between like cases. This stack's HSE06 barrier for holes from Al₀.₂₅Ga₀.₇₅N into amorphous Si₃N₄, at its (0001) face, is 0.83 eV (19% of the latter layer's calculated gap) under one laboratory's measurement. This stack's HSE06 barrier for electrons from Al₀.₂₅Ga₀.₇₅N into amorphous Si₃N₄, at its (0001) face, is 0.70 eV (94%) over one laboratory's measurement. At the nitride's K centre (a dangling bond on Si with three N behind it), HSE06 had the neutral's spin on that Si, as measured, at 6 of 6 sites, and the measured negative U at 2 of 6 sites (with no value at 1). The mean of its two levels was 1.22 eV too low (27% of the gap). This is no independent check. A 4×4 k-mesh moved r²SCAN's formation energies of seven defects by up to 0.03 eV (about 1%) in a stack on Si that is 12 Å wide, and a Si vacancy's by 0.18 eV (about 5%) in one of 11 Å. The search for forms had one round unless the method says two, and it can miss a lower one, above all in a glass. After one round, a harder search put some charge over 0.1 eV lower in r²SCAN in 18 of 70 random defects, by 0.55 eV on average (19% of those formation energies) and up to 1.3. After two, a third round did so in 8 of 50 others, by 0.47 eV on average (23% of those formation energies) and up to 1.0. A state with fewer than two unpaired electrons had our DFT code's light search for lower electronic states, and its standard one lowered none of 180 such states. In 139 defects, VASP's r²SCAN levels on the same structures differed by 0.02 eV on average (0.8% of the first layer's HSE06 gap). In 73 cases drawn at random, a wider search from another seed found a passivated form over 0.1 eV lower in r²SCAN for 21, by up to 3.44 eV (74% of its binding energy). In 69 cases, VASP's r²SCAN binding energy on the same structures differed by 0.03 eV on average (0.5%).", "notes": ["The stack was built round an H atom at this site, so a larger passivant may have less room than one that was there as the insulator grew.", "In each charge the search preferred forms in which the passivant stays as a cap on that atom. One with other bonds can be lower.", "In HSE06's charge +2 the passivant has left the defect's own atoms, and bonds to Si209.", "In HSE06's charge +1 the passivant has left the defect's own atoms, and bonds to Si209.", "In HSE06's charge 0 the passivant has left the defect's own atoms, and bonds to Si209.", "The lone interstitial: In HSE06's charge −1 it brings the new bonds Si190–N245, Si206–N269 and Si206–F293. Charge +1 is lower in part of the gap, with holes in a new bond between two of the stack's anions beside the F.", "Where a charge has rebonded, that goes into its binding and reaction energies too.", "In HSE06 the valence band of amorphous Si₃N₄ reaches into the gap of Al₀.₂₅Ga₀.₇₅N, to 0.59 eV, so a level or a Fermi level under that lies in that band.", "With the passivant: In HSE06's charge +2, +1 and 0 every held start rebonded, so that the defect left the site at which it was made, or spread into the glass.", "With the passivant: A level within about 1 eV of an edge of amorphous Si₃N₄ may be that of a carrier which the glass traps by itself, beside the defect."], "conventions": "Edges, levels and orbitals count from each functional's own valence edge of Al₀.₂₅Ga₀.₇₅N, where that layer comes nearest to the bare defect, though a lone interstitial inside that layer counts from the edge at its own place. A built-in field makes that edge vary with depth, which moves any energy that changes the charge. A binding energy is what it takes to remove the passivant, and a reaction energy is negative where passivation gives energy off. An energy at an edge or at mid-gap has the Fermi level there in Al₀.₂₅Ga₀.₇₅N, and each defect in its lowest held charge. Atoms keep their numbers in the clean stack, added ones follow those, and z runs across the layers. Each near atom is at its periodic image nearest the defect, so a bond may cross the cell's edge. An IAO charge is an atom's charge in our DFT code's intrinsic atomic orbitals.", "band_edges_eV": {"HSE06": {"Al₀.₂₅Ga₀.₇₅N": {"valence": 0.0, "conduction": 3.72}, "amorphous Si₃N₄": {"valence": 0.59, "conduction": 5.04}}, "HISS": {"Al₀.₂₅Ga₀.₇₅N": {"valence": 0.0, "conduction": 4.6}, "amorphous Si₃N₄": {"valence": 0.54, "conduction": 5.82}}, "TASK": {"Al₀.₂₅Ga₀.₇₅N": {"valence": 0.0, "conduction": 3.68}, "amorphous Si₃N₄": {"valence": 0.68, "conduction": 5.19}}, "r²SCAN": {"Al₀.₂₅Ga₀.₇₅N": {"valence": 0.0, "conduction": 2.9}, "amorphous Si₃N₄": {"valence": 0.67, "conduction": 4.22}}, "G₀W₀ from HSE06, in the bulk crystal, on HSE06's scale, with no like correction to the defect's levels": {"known_error": "G₀W₀'s edges aren't shown to be better than the hybrids'. It has no vertex terms or vibrations, its gap of Si is 1.41 eV, or 26% over the 1.12 measured at room temperature, and a start from r²SCAN made seven crystals' gaps 6 to 15% narrower.", "Al₀.₂₅Ga₀.₇₅N": {"valence": -0.83, "conduction": 3.66}}}, "binding_energy_eV": {"against a free F atom": {"with both in charge +1": {"HSE06": 5.93, "HISS": 6.51, "r²SCAN": 6.07}, "with both in charge 0": {"HSE06": 5.42, "HISS": 5.8, "r²SCAN": 5.3}, "at the valence edge": {"HSE06": 7.13, "HISS": 7.93, "r²SCAN": 6.74}, "at mid-gap": {"HSE06": 5.93, "HISS": 6.51, "r²SCAN": 5.98}, "at the conduction edge": {"HSE06": 3.87, "HISS": 3.82, "r²SCAN": 4.16}}, "against interstitial F, as found at one place 4.7 Å into the amorphous Si₃N₄": {"at the valence edge, with that as the fluoride ion": {"HSE06": 6.32, "r²SCAN": 4.93}, "at mid-gap, with that as the fluoride ion": {"HSE06": 3.26, "r²SCAN": 2.72}, "at the conduction edge, with that as the fluoride ion": {"HSE06": -0.66, "r²SCAN": -0.55}, "at the valence edge, with that in its lowest charge, which in HSE06 is +1": {"r²SCAN": 1.12}, "at mid-gap, with that in its lowest charge, which in HSE06 is +1": {"HSE06": 1.57, "r²SCAN": 1.82}}}, "reaction_energy_at_mid-gap_eV": {"exchanging atoms with F₂ molecules": {"HSE06": -5.15, "HISS": -5.86, "r²SCAN": -5.12}, "from HF, giving off 1/2 H₂": {"HSE06": -2.24, "HISS": -2.82, "r²SCAN": -2.31}}, "effect on the gap of Al₀.₂₅Ga₀.₇₅N": {"bare, it has a deep level in the gap; with the passivant, it has a deep level in the gap, with a charge that has rebonded": ["HSE06", "HISS", "TASK", "r²SCAN"]}, "lowest_held_charges_as_the_Fermi_level_rises_through_that_gap": {"bare": {"HSE06": ["+1", "0", "−1"], "HISS": ["+1", "0", "−1"], "TASK": ["+1", "0", "−1"], "r²SCAN": ["+1", "0", "−1"]}, "passivated": {"HSE06": ["+2", "+1", "0"], "HISS": ["+2", "+1", "0"], "TASK": ["+2", "+1", "0"], "r²SCAN": ["+2", "+1", "0"]}}, "charge_transition_levels_eV": {"bare": {"+1/0": {"HSE06": 2.15, "HISS": 2.49, "TASK": 1.39, "r²SCAN": 1.36}, "0/−1": {"HSE06": 2.17, "HISS": 2.62, "TASK": 1.92, "r²SCAN": 1.76}}, "passivated": {"+2/+1": {"HSE06": 1.2, "HISS": 1.42, "TASK": 0.81, "r²SCAN": 0.67}, "+1/0": {"HSE06": 2.66, "HISS": 3.2, "TASK": 2.37, "r²SCAN": 2.13}}}, "agreement_of_the_functionals": {"spread_of_the_binding_energy_at_mid-gap": "0.58 eV, or 10% of HSE06's binding energy", "all_give_the_reaction_with_the_elements_one_sign": true}, "bare_at_mid-gap_in_HSE06": [{"charge": "+1", "net_spin_moment_mu_B": 0, "atoms": [{"atom": "N175", "bonds_angstrom": {"N260": 1.513, "Si209": 1.865, "Si224": 1.944}, "bond_angles_degrees": [105.7, 108.2, 135.0], "iao_charge": -0.7, "iao_charge_in_the_clean_stack": -0.99}], "new_bonds_angstrom": {"N175–N260": 1.51}, "largest_move_of_a_host_atom_angstrom": {"within 5 Å": 0.66, "beyond": 0.18}, "included_correction_for_periodic_images_eV": 0.13}], "passivated_in_HSE06": [{"charge": "+2", "net_spin_moment_mu_B": 0, "atoms": [{"atom": "F293", "bonds_angstrom": {"Si209": 1.594}, "iao_charge": -0.53}, {"atom": "N175", "bonds_angstrom": {"N288": 1.224, "Si190": 1.798}, "bond_angles_degrees": [137.6], "iao_charge": -0.26, "iao_charge_in_the_clean_stack": -0.99}, {"atom": "Si209", "bonds_angstrom": {"F293": 1.594, "N3": 1.73, "N246": 1.733, "N254": 1.733}, "bond_angles_degrees": [104.7, 106.2, 108.3, 110.4, 112.4, 114.8], "iao_charge": 1.61, "iao_charge_in_the_clean_stack": 1.45}, {"atom": "Si224", "bonds_angstrom": {"N265": 1.675, "N245": 1.681, "N288": 1.847, "N239": 1.856}, "bond_angles_degrees": [81.2, 103.9, 107.6, 117.5, 119.4, 121.8], "iao_charge": 1.44, "iao_charge_in_the_clean_stack": 1.43}, {"atom": "Si190", "bonds_angstrom": {"N279": 1.685, "N258": 1.742, "N254": 1.743, "N175": 1.798}, "bond_angles_degrees": [91.3, 100.2, 103.8, 105.3, 129.5, 130.2], "iao_charge": 1.48, "iao_charge_in_the_clean_stack": 1.46}, {"atom": "N288", "bonds_angstrom": {"N175": 1.224, "Si227": 1.832, "Si224": 1.847}, "bond_angles_degrees": [97.9, 121.6, 125.1], "iao_charge": -0.33, "iao_charge_in_the_clean_stack": -1.06}], "new_bonds_angstrom": {"N175–Si190": 1.8, "N175–N288": 1.22, "Si209–F293": 1.59, "Si224–N239": 1.86}, "broken_bonds_angstrom": {"N175–Si209": 3.71, "N175–Si224": 2.74, "Si190–N288": 2.82}, "largest_move_of_a_host_atom_angstrom": {"within 5 Å": 2.86, "beyond": 0.39}, "localised_orbitals": [{"eV": 1.85, "spin": "both", "filling": 0.0, "share_on_the_near_atoms": 0.89, "largest_shares": {"N175": 0.45, "N288": 0.3}}], "included_correction_for_periodic_images_eV": 0.4}, {"charge": "+1", "net_spin_moment_mu_B": 1, "atoms": [{"atom": "F293", "bonds_angstrom": {"Si209": 1.593}, "iao_charge": -0.53}, {"atom": "N175", "bonds_angstrom": {"N288": 1.329, "Si190": 1.715}, "bond_angles_degrees": [134.0], "iao_charge": -0.51, "iao_charge_in_the_clean_stack": -0.99}, {"atom": "Si209", "bonds_angstrom": {"F293": 1.593, "N254": 1.713, "N246": 1.735, "N3": 1.74}, "bond_angles_degrees": [104.9, 106.9, 107.8, 111.0, 112.1, 114.0], "iao_charge": 1.61, "iao_charge_in_the_clean_stack": 1.45}, {"atom": "Si224", "bonds_angstrom": {"N265": 1.695, "N245": 1.699, "N288": 1.767, "N239": 1.883}, "bond_angles_degrees": [86.5, 105.2, 109.0, 115.0, 115.9, 122.0], "iao_charge": 1.46, "iao_charge_in_the_clean_stack": 1.43}, {"atom": "Si190", "bonds_angstrom": {"N279": 1.711, "N175": 1.715, "N258": 1.769, "N254": 1.77}, "bond_angles_degrees": [98.2, 100.2, 100.5, 102.0, 128.1, 132.0], "iao_charge": 1.47, "iao_charge_in_the_clean_stack": 1.46}, {"atom": "N288", "bonds_angstrom": {"N175": 1.329, "Si227": 1.754, "Si224": 1.767}, "bond_angles_degrees": [97.3, 115.1, 119.3], "iao_charge": -0.58, "iao_charge_in_the_clean_stack": -1.06}], "new_bonds_angstrom": {"N175–Si190": 1.72, "N175–N288": 1.33, "Si209–F293": 1.59, "Si224–N239": 1.88}, "broken_bonds_angstrom": {"N175–Si209": 3.81, "N175–Si224": 2.68, "Si190–N288": 2.81}, "largest_move_of_a_host_atom_angstrom": {"within 5 Å": 2.97, "beyond": 0.37}, "hirshfeld_spins": {"N175": 0.55, "N288": 0.23}, "hyperfine_couplings_MHz": [{"atom": "N175", "isotope": "N-14", "isotropic": 28.4, "principal_values": [-6.0, -4.2, 95.5]}, {"atom": "N288", "isotope": "N-14", "isotropic": 18.1, "principal_values": [5.0, 5.5, 43.8]}, {"atom": "Si190", "isotope": "Si-29", "isotropic": 24.2, "principal_values": [21.4, 24.7, 26.5]}, {"atom": "Si224", "isotope": "Si-29", "isotropic": -14.8, "principal_values": [-20.8, -12.5, -11.2]}], "localised_orbitals": [{"eV": -0.09, "spin": "down", "filling": 1.0, "share_on_the_near_atoms": 0.47, "largest_shares": {"N175": 0.27, "N279": 0.09, "N288": 0.06, "N259": 0.05}}, {"eV": 0.57, "spin": "up", "filling": 1.0, "share_on_the_near_atoms": 0.78, "largest_shares": {"N175": 0.37, "N288": 0.25}}, {"eV": 3.6, "spin": "down", "filling": 0.0, "share_on_the_near_atoms": 0.88, "largest_shares": {"N175": 0.48, "N288": 0.2}}], "included_correction_for_periodic_images_eV": 0.09, "near_atoms_angstrom": {"N175": [1.12, -1.02, -0.74], "Si190": [-0.46, -1.68, -0.61], "N288": [1.59, 0.21, -0.96], "N254": [-0.74, -1.34, 1.1], "F293": [-0.95, 1.31, 1.13], "Si209": [-1.68, -0.01, 1.64], "N279": [-1.96, -1.2, -1.27], "Si224": [0.93, 1.16, -2.29], "N245": [-0.52, 0.45, -2.82], "N260": [-2.66, 1.56, -0.95], "H164": [0.49, 2.42, 2.45], "N246": [-3.33, -0.15, 1.12], "N258": [-0.21, -3.25, -1.39], "Si227": [3.27, 0.28, -1.45], "N265": [0.92, 2.85, -2.27], "N3": [-1.68, 0.12, 3.38], "N239": [2.48, 0.68, -3.25], "N6": [0.47, 2.45, 3.47], "Si232": [1.26, -3.38, -2.37], "N283": [2.11, -2.09, -3.13], "N250": [2.41, -3.78, -1.18], "H162": [-2.6, 3.18, 2.43]}}, {"charge": "0", "net_spin_moment_mu_B": 0, "atoms": [{"atom": "F293", "bonds_angstrom": {"Si209": 1.592}, "iao_charge": -0.53}, {"atom": "N175", "bonds_angstrom": {"N288": 1.438, "Si190": 1.663, "Si232": 1.977}, "bond_angles_degrees": [94.8, 125.5, 137.6], "iao_charge": -0.74, "iao_charge_in_the_clean_stack": -0.99}, {"atom": "Si209", "bonds_angstrom": {"F293": 1.592, "N254": 1.706, "N246": 1.733, "N3": 1.746}, "bond_angles_degrees": [104.1, 107.7, 107.9, 111.4, 111.7, 113.9], "iao_charge": 1.6, "iao_charge_in_the_clean_stack": 1.45}, {"atom": "Si224", "bonds_angstrom": {"N245": 1.709, "N265": 1.716, "N288": 1.749, "N239": 1.894}, "bond_angles_degrees": [88.5, 102.3, 108.0, 110.6, 118.8, 127.4], "iao_charge": 1.46, "iao_charge_in_the_clean_stack": 1.43}, {"atom": "Si190", "bonds_angstrom": {"N175": 1.663, "N279": 1.712, "N258": 1.76, "N254": 1.773}, "bond_angles_degrees": [89.8, 100.9, 102.4, 112.1, 125.3, 128.8], "iao_charge": 1.46, "iao_charge_in_the_clean_stack": 1.46}, {"atom": "N288", "bonds_angstrom": {"N175": 1.438, "Si227": 1.72, "Si224": 1.749}, "bond_angles_degrees": [96.7, 112.9, 118.9], "iao_charge": -0.72, "iao_charge_in_the_clean_stack": -1.06}], "new_bonds_angstrom": {"N175–Si190": 1.66, "N175–Si232": 1.98, "N175–N288": 1.44, "Si209–F293": 1.59, "Si224–N239": 1.89}, "broken_bonds_angstrom": {"N175–Si209": 4.08, "N175–Si224": 2.66, "Si190–N288": 2.76}, "largest_move_of_a_host_atom_angstrom": {"within 5 Å": 3.28, "beyond": 0.33}, "localised_orbitals": [{"eV": 1.12, "spin": "both", "filling": 1.0, "share_on_the_near_atoms": 0.86, "largest_shares": {"N175": 0.43, "N288": 0.21}}], "included_correction_for_periodic_images_eV": 0.0}], "higher_forms_with_the_passivant": {"charge 0": {"r²SCAN": [{"eV_higher": 0.71, "net_spin_moment_mu_B": 0, "new_bonds_angstrom": {"N175–Si190": 1.77, "N175–N288": 1.51, "Si209–F293": 1.59}, "broken_bonds_angstrom": {"N175–Si209": 3.15, "Si190–N288": 2.68}}]}}, "run_times": ["r²SCAN relaxation in our DFT code, 31 runs (291 to 293 atoms): 58 to 2,036 s each on 16 vCPUs (AMD EPYC, AMD EPYC 9755, Intel Xeon, Intel Xeon 6975P-C).", "search of the defect's forms with the learned potential PET-MAD, 5 runs (291 to 293 atoms): 258 to 1,302 s each on 16 vCPUs (AMD EPYC, Intel Xeon).", "r²SCAN single point with a search for lower states in our DFT code, 7 runs (291 to 293 atoms): 137 to 389 s each on 16 vCPUs (AMD EPYC, AMD EPYC 9755, Intel Xeon, Intel Xeon 6975P-C).", "r²SCAN rough single points on the proposed forms in our DFT code, 12 runs (291 to 293 atoms): 30 to 304 s each on 16 vCPUs (AMD EPYC, AMD EPYC 9755, Intel Xeon, Intel Xeon 6975P-C).", "HSE06 relaxation in our DFT code, 6 runs (291 to 293 atoms): 342 to 1,275 s each on 16 vCPUs (AMD EPYC, Intel Xeon, Intel Xeon 6975P-C, Intel Xeon Platinum 8259CL).", "HSE06 single point with a search for lower states in our DFT code (292 atoms): 37 s on one H200.", "HSE06 relaxation in our DFT code, 2 runs (291 to 293 atoms): 578 to 774 s each on 32 vCPUs (AMD EPYC).", "HSE06 single point with a search for lower states in our DFT code, 6 runs (291 to 293 atoms): 749 to 1,466 s each on 32 vCPUs (AMD EPYC, AMD EPYC 9755, Intel Xeon).", "HISS single point with a search for lower states in our DFT code, 3 runs (291 atoms): 713 to 1,009 s each on 32 vCPUs (AMD EPYC).", "HISS single point with a search for lower states in our DFT code (292 atoms): 59 s on one H200.", "TASK single point with a search for lower states in our DFT code, 4 runs (291 to 292 atoms): 134 to 437 s each on 16 vCPUs (AMD EPYC, AMD EPYC 9755, Intel Xeon 6975P-C).", "r²SCAN relaxation in our DFT code, 8 runs (292 atoms): 16 to 38 s each on one H100.", "relaxations with a learned potential, and not DFT, 12 runs (292 to 293 atoms): 9 to 32 s each on one shared H100.", "r²SCAN single point with a search for lower states in our DFT code, 3 runs (292 atoms): 15 to 16 s each on one H100.", "HSE06 relaxation in our DFT code, 3 runs (292 atoms): 19 to 26 s each on one H100.", "HSE06 single point with a search for lower states in our DFT code, 3 runs (292 atoms): 39 to 51 s each on one H100.", "HISS single point with a search for lower states in our DFT code, 3 runs (292 atoms): 51 to 86 s each on one H100.", "TASK single point with a search for lower states in our DFT code, 3 runs (292 atoms): 14 to 20 s each on one H100."]}